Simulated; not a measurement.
{"formula": "Y2RuAuGa4", "space_group": "Amm2", "property": "plasma frequency and Fermi velocity", "method": {"name": "r²SCAN", "program": "The DFT code and BoltzTraP2 26.3.1", "known_error": "In our tests on 28 metals, its plasma frequencies missed the measured ones by 13% in the median and were mostly too high, most of all in the magnets Fe and FeSn, at 1.7 and 2.6 times the measured."}, "notes": ["BoltzTraP2 interpolated the bands from 240 irreducible k-points. The sums over the Fermi surface are at 300 K, without spin–orbit coupling. The plasma frequency is Drude's, unscreened. All electrons are taken to have one mean free path λ, which isn't calculated. Correlations that make electrons heavier are left out."], "values": {"plasma_frequency_eV": 3.63, "rms_fermi_velocity_1e5_m_per_s": 4.18, "resistivity_times_mean_free_path_1e-16_ohm_m2": 16.6, "lowest_plasma_frequency_eV": 2.73, "highest_plasma_frequency_eV": 4.53, "resistivity_times_mean_free_path_along_best_axis_1e-16_ohm_m2": 10.8, "resistivity_times_mean_free_path_along_worst_axis_1e-16_ohm_m2": 27.3}, "structure": {"cell": {"a": 6.734, "b": 4.332, "c": 10.24}, "sites": [["Y", "2a", 0, 0, 0], ["Y", "2b", 0.5, 0, 0.1647], ["Ru", "2a", 0, 0, 0.2857], ["Au", "2b", 0.5, 0, 0.8746], ["Ga", "4c", 0.1905, 0, 0.7106], ["Ga", "4c", 0.2985, 0, 0.4473]], "relaxed_in": "r²SCAN", "starting_structure": "a calculated one from the Open Quantum Materials Database"}, "ground_state": {"method": "r²SCAN", "program": "dft", "energy_above_hull_meV_per_atom": 79, "magnetic_order": "none"}, "notes_on_the_results": {"notes": ["The plasma frequency is 4.53 eV along b, 3.38 along c and 2.73 along a, with a root mean square of 3.63. On their own k-mesh, these sums have 0.54 states per eV and atom at the Fermi level.", "The resistivity times λ is 10.8 × 10⁻¹⁶ Ω m² along b, 19.6 along c and 27.3 along a, with a harmonic mean of 16.6."]}, "run_times": {"this_property": ["r²SCAN single point with band energies (8 atoms, 288 k-points, bands at 102 k-points): 24 s on 4 vCPUs (AMD EPYC).", "r²SCAN single point with band energies, 2 runs (8 atoms, 288 k-points): 18 s (bands at 240 k-points) and 20 s (bands at 320 k-points) on 16 vCPUs (AMD EPYC).", "BoltzTraP2, band interpolation and Boltzmann transport, 2 runs (8 atoms, 5 bands): 4 s (102 irreducible k-points) and 5 s (240 irreducible k-points) on 4 vCPUs (AMD EPYC).", "Together these used 12 vCPU-minutes."]}}